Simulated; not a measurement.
{"material": "amorphous Si₇₆Al₂₄ oxide", "family": "silicate, aluminate and oxynitride glasses", "design": {"Al": 24, "Mg": 0, "Sr": 0, "La": 0, "Y": 0, "Sc": 0, "Ta": 0, "Ti": 0, "nitrogen": 0}, "nominal_atomic_percent": {"Si": 26.39, "Al": 8.33, "O": 65.28}, "method": "A learned potential (a NEP fitted to r²SCAN) cooled 16 melts of about 401 atoms from 3960 K at 7 K/ps in LAMMPS. Anions were kept from pairing in the melts, and any percentage of N in the name is of the anions. The densities and neighbours are the potential's, at 300 K, over the 16 that stayed amorphous. The mean coordination counts the anions around a cation, which lie within 2.4 Å of Al and 2.1 Å of Si. The neighbours are counted in the same way. The rest are means over small cells, which the potential quenched faster. r²SCAN in the DFT code relaxed the atoms without spin, in a cell whose volume the potential had set, and HSE06 was run on the result. A gap lies between a cell's highest filled and lowest empty levels at Γ, so tail and defect states count. The formation energy is from the elements' crystals and O₂ and N₂ molecules, with no correction. The quench is many orders of magnitude faster than any real melt's, and the glass has no hydrogen or pores, so a deposited film may be denser or lighter. This composition may crystallise or unmix when it is really melted.", "check_against_measurements": {"summary": "This method's density was compared with 56 measurements on bulk silicate, aluminate and oxynitride glasses, of which 23 were new after the potential's last refit. It was 4% low on average and 11% low at worst, in the only glass with Ta, and a change between two glasses was off by 3.7% (root mean square). Only one glass had Ti, and every one with nitrogen also had Mg, Sr, Sc, Y or La. The number density is the same quantity over the known mean mass, so it has the same errors. No deposited film was compared, and nor was any gap, formation energy or coordination number.", "properties": {"density": {"bar": "met", "least_change_taken_as_resolved": "8%"}, "number density": {"bar": "met", "least_change_taken_as_resolved": "8%"}}}, "density_g_per_cm3": {"mean": 2.265, "standard_error": 0.013}, "atoms_per_nm3": {"mean": 67.854, "standard_error": 0.39}, "mean_coordination": {"mean": 4.027, "standard_error": 0.005}, "formation_energy_ev_per_atom": {"mean": -2.924, "standard_error": 0.007}, "r2scan_gap_ev": {"mean": 4.746, "standard_error": 0.135}, "hse06_gap_ev": {"mean": 5.851, "standard_error": 0.138}, "each_glass_density_g_per_cm3": [2.343, 2.279, 2.278, 2.234, 2.186, 2.325, 2.22, 2.3, 2.201, 2.249, 2.251, 2.256, 2.201, 2.348, 2.243, 2.328], "neighbours": {"Al": {"O": {"number": 4.116, "distance_angstrom": 1.797}}, "Si": {"O": {"number": 3.999, "distance_angstrom": 1.627}}}, "small_cells": {"asked": 6, "relaxed": 6, "with_hse06": 6, "whose_relaxation_ended_early": 0, "with_crystalline_order": 0}, "run_times": ["a learned potential's quench at 7 K/ps in LAMMPS, 4 melts to a run, 4 runs (398 to 403 atoms): 3,784 to 4,998 s each on 4 vCPUs (AMD EPYC).", "a learned potential's quench of 6 small cells in LAMMPS (78 atoms): 248 s on 4 vCPUs (AMD EPYC).", "r²SCAN relaxation, 6 runs (78 to 83 atoms): 22 to 67 s each on 16 vCPUs (AMD EPYC, Intel Xeon).", "r²SCAN single point, 6 runs (78 to 83 atoms): 5 to 18 s each on 16 vCPUs (AMD EPYC, Intel Xeon).", "HSE06 single point, 6 runs (78 to 83 atoms): 11 to 22 s each on 16 vCPUs (AMD EPYC, Intel Xeon)."]}